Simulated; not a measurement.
{"molecule": "Nb(OH)3", "what": "How trihydroxoniobium ionises, takes up an electron and breaks into ions, in the gas", "formula": "H3NbO3", "ligands": {"OH": "hydroxo"}, "about": "Each species is calculated as one molecule in vacuum, in its lowest form found. Molecules are chosen to fill series, and some have never been made.", "series": ["The ions of M(OH)3, in the gas", "The ions of NbX3, in the gas", "The ions of Nb(OH)ₙ, in the gas", "Ions by the loss of OH from M(OH)3, in the gas", "Ions by the loss of X from NbX3, in the gas", "Ions by the loss of OH from Nb(OH)ₙ, in the gas"], "method": {"program": "PySCF 2.15.1, with density fitting. Our own code converges most of its orbitals, by direct minimisation, moves the atoms, and does some of its sums in a faster order.", "structures": "Relaxed in ωB97X-D3(BJ) and def2-TZVP (def2-SVP on C and H past 12 atoms), with core potentials beyond Kr, and with diffuse s and p functions for an anion. Differences of its forces gave the harmonic vibrations. Hirshfeld's charges and spins rest on spherical, spin-restricted Hartree–Fock atoms in their ground configurations, with fractional fillings.", "search": "A neutral's shapes, conformers and spins were searched with the learned potential OrbMol-v2, and then with DFT. Each ion was relaxed in its likely spins, first in def2-SVP, from the neutral's structure, from forms that the potential proposed and, with up to 8 atoms, from stretched and bent ones. It's the lowest form that any start reached, even if its bonds changed. Other isomers weren't searched for, and may lie lower.", "energies": "Differences of single points on those structures, with all electrons and scalar relativity (X2C), in x2c-TZVPPall with diffuse s, p and d functions (on H, x2c-TZVPall with a diffuse s). Each electronic state is the lowest found in ωB97X-D3(BJ), and the other methods start from it. Open shells are unrestricted, and so is a singlet where that was found to lower it. The main method is ωB97M-V, whose VV10 term is added after convergence, and B2GP-PLYP is a double hybrid. Each species has the spin that is lowest in ωB97M-V, unless all three other functionals put another lower. PBE0, and r²SCAN more so, tend to spread a hole or an extra electron too widely, which makes such ions too stable. An anion counts only if it holds its electron, in ωB97M-V and at its own structure, since the energy of one that doesn't depends on the basis.", "CCSD(T)": "On BHandHLYP's determinant of the same state, in x2c-QZVPPall with diffuse s to f functions (on H, x2c-TZVPPall with diffuse s and p). The empty orbitals are cut to the natural ones with fillings over about 10⁻⁴, and MP2 adds the rest. The valence is correlated, with the outer core of groups 1 to 12 and the filled d shell of groups 13 and 14. It isn't extrapolated to a complete basis.", "shared_terms": "Every method's value includes the same spin–orbit shift, from two-component X2C with Boettger's screening, in a split-valence basis, with 30% exact and 70% non-collinear Slater exchange, whose spin part is scaled where a transition metal's spin would otherwise change. In tests that scaling itself lowered a state by up to 0.14 eV (2% of an ionisation energy), and which states had it isn't recorded. The shift can also miss much of a degenerate level's lowering, which matters most in small radicals of heavy metals. Adiabatic values and thresholds are for 0 K, with the same unscaled zero-point energies. Vertical ones have none. An affinity is positive where the anion lies below the neutral.", "neutrals_whose_search_was_refined_in_PBE0-D3(BJ)_in_dft": ["OH"]}, "checks_against_measurements": ["On 24 measured vertical ionisation energies of transition metals' compounds (d⁰ and d¹⁰ halides and oxides, metallocenes and two carbonyls), ωB97M-V is off by a mean of 0.22 eV (2.3%), which passes the limit of 5% that was set beforehand, as do its trends. It had no case like this one, so this counts as unchecked.", "On 23 measured adiabatic ionisation energies of transition metals' compounds (small oxides, carbonyls, Cp compounds and three monofluorides), ωB97M-V is off by a mean of 0.22 eV (2.9%), which passes the limit of 5% that was set beforehand, as do its trends. It had no case like this one, so this counts as unchecked.", "On 36 measured adiabatic electron affinities of transition metals' compounds (mostly oxides and carbonyls, with only two halides), ωB97M-V is off by a mean of 0.20 eV (9.8%), which passes the limit of 12% that was set beforehand, as do its trends. It had no case like this one, so this counts as unchecked.", "On 14 measured vertical detachment energies (two thirds of them of metal halides' closed-shell anions), ωB97M-V is off by a mean of 0.13 eV (2.7%), but that is too few to judge. It gave no value for 1 more. Its mean signed error is -2.0%, and its largest is 0.22 eV. Its differences between related molecules are 17% off, and 5 of the 5 that are clearly not zero have the right sign. The other methods' mean errors are PBE0-D3(BJ) 11.1% on 14, r²SCAN-D4 15.0% on 14, B2GP-PLYP-D3(BJ) 5.4% on 14, CCSD(T) 1.2% on 14.", "On 16 measured thresholds of dissociative ionisation (of halomethanes, three hydrides and three carbonyls), ωB97M-V is off by a mean of 0.25 eV (2.1%), which passes the limit of 3% that was set beforehand, as do its trends. It had no case like this one, so this counts as unchecked.", "Vertical affinities and the other thresholds have no check of their own."], "check_of_the_search": "120 of these molecules, of up to 25 atoms, were drawn at random and calculated again from other starts, with twice the search. Of 63 main-group ones, 59 kept their ionisation energies and adiabatic affinity within 0.05 eV (about 0.5% of an ionisation energy), and in 1 a value changed by over 0.2 eV or only one search found the ion. Of 57 with a transition metal, 54 kept their ionisation energies and adiabatic affinity within 0.05 eV (about 0.5% of an ionisation energy), and in none a value changed by over 0.2 eV or only one search found the ion.", "check_in_a_second_code": "Psi4 1.11 repeated ωB97M-V's single points for 56 small molecules drawn at random, from its own first guess and with no search for the electronic state. Of 99 adiabatic ionisation energies and affinities, 88 agree within 0.02 eV (about 0.2% of an ionisation energy, or 1% of an affinity), and 9 differ by over 0.1 eV. In 8 of those Psi4's total energies are the higher, as they would be if it stopped in a higher state. The median difference is 0.3 meV. ", "doubts": ["Some of these results are doubtful; see the notes after them."], "ionisation": {"vertical_ionisation_energy": {"eV": {"ωB97M-V": 6.44, "PBE0-D3(BJ)": 6.21, "r²SCAN-D4": 6.04, "B2GP-PLYP-D3(BJ)": 6.29, "CCSD(T)": 6.4}, "agreement": "They agree on its sign, and span 0.40 eV (6% of ωB97M-V's).", "of_which_eV": {"spin–orbit": 0.0}}, "adiabatic_ionisation_energy": {"eV": {"ωB97M-V": 6.37, "PBE0-D3(BJ)": 6.13, "r²SCAN-D4": 6.0, "B2GP-PLYP-D3(BJ)": 6.24, "CCSD(T)": 6.35}, "agreement": "They agree on its sign, and span 0.37 eV (6% of ωB97M-V's).", "of_which_eV": {"zero-point": 0.04, "spin–orbit": 0.0}}, "the_ion's_relaxation_from_the_neutral's_structure_in_ωB97M-V_eV": -0.11, "the_orbital_that_is_emptied_in_ωB97M-V": {"percent_on": {"Nb 4d": 68, "Nb 5s": 27}, "rms_radius_Å": 1.5, "without_that_electron_it_is_a": "doublet"}}, "attachment": {"adiabatic_electron_affinity": {"eV": {"ωB97M-V": 0.28, "PBE0-D3(BJ)": 0.49, "r²SCAN-D4": 0.57, "B2GP-PLYP-D3(BJ)": 0.25, "CCSD(T)": 0.42}, "agreement": "They agree on its sign, and span 0.32 eV (114% of ωB97M-V's).", "of_which_eV": {"zero-point": 0.01, "spin–orbit": 0.0}}, "anion's_vertical_detachment_energy": {"eV": {"ωB97M-V": 0.69, "PBE0-D3(BJ)": 0.61, "r²SCAN-D4": 0.59, "B2GP-PLYP-D3(BJ)": 0.6, "CCSD(T)": 0.81}, "agreement": "They agree on its sign, and span 0.22 eV (32% of ωB97M-V's).", "of_which_eV": {"spin–orbit": 0.0}}, "the_extra_electron's_orbital_in_the_relaxed_anion_in_ωB97M-V": {"percent_on": {"Nb 5s": 49, "Nb 4d": 42, "beyond the free atoms' filled and partly filled shells": 5}, "rms_radius_Å": 2.4, "without_that_electron_it_is_a": "triplet"}, "notes": ["At the neutral's structure, Nb(OH)3⁻ isn't bound in these calculations, so no vertical affinity is given."]}, "breaking": {"a_threshold_is": "The least energy that an electron has to bring, for two parts at rest in their lowest forms. An ion can appear later than that, since no barrier or rate of breaking is calculated, and attachment happens only at the molecule's resonances, which aren't calculated either. A negative threshold means that the step gives out energy. To break a bond into neutrals or an ion pair, an electron usually has to excite the molecule first, which can take several eV more than the energy given. Only the breaks that are listed were calculated, and another, such as one within a ligand or the loss of H2 or HX, may need less.", "breaks": [{"parts": [{"species": "Nb(OH)2", "name": "dihydroxoniobium", "spins": {"Nb(OH)2": "quartet", "Nb(OH)2⁺": "triplet", "Nb(OH)2⁻": "triplet"}, "in_ωB97M-V_eV": {"adiabatic ionisation energy": 6.91, "adiabatic electron affinity": 0.51}}, {"species": "OH", "name": "hydroxyl radical", "spins": {"OH": "doublet", "OH⁺": "triplet", "OH⁻": "singlet"}, "in_ωB97M-V_eV": {"adiabatic ionisation energy": 12.98, "adiabatic electron affinity": 1.7}}], "thresholds": [{"bond dissociation energy at 0 K": "Nb(OH)3 → Nb(OH)2 + OH", "eV": {"ωB97M-V": 4.62, "PBE0-D3(BJ)": 4.22, "r²SCAN-D4": 4.23, "B2GP-PLYP-D3(BJ)": 4.53, "CCSD(T)": 4.59}, "agreement": "They agree on its sign, and span 0.40 eV (9% of ωB97M-V's).", "of_which_eV": {"zero-point": -0.08, "spin–orbit": 0.01}}, {"dissociative ionisation": "e⁻ + Nb(OH)3 → Nb(OH)2⁺ + OH + 2 e⁻", "eV": {"ωB97M-V": 11.52, "PBE0-D3(BJ)": 11.31, "r²SCAN-D4": 11.56, "B2GP-PLYP-D3(BJ)": 11.58, "CCSD(T)": 11.75}, "agreement": "They agree on its sign, and span 0.44 eV (4% of ωB97M-V's).", "of_which_eV": {"zero-point": -0.06, "spin–orbit": 0.0}, "dissociation_energy_of_Nb(OH)3⁺_into_these_in_ωB97M-V_eV": 5.15}, {"dissociative ionisation": "e⁻ + Nb(OH)3 → Nb(OH)2 + OH⁺ + 2 e⁻", "eV": {"ωB97M-V": 17.59, "PBE0-D3(BJ)": 17.17, "r²SCAN-D4": 17.22, "B2GP-PLYP-D3(BJ)": 17.46, "CCSD(T)": 17.51}, "agreement": "They agree on its sign, and span 0.42 eV (2% of ωB97M-V's).", "of_which_eV": {"zero-point": -0.12, "spin–orbit": 0.01}, "dissociation_energy_of_Nb(OH)3⁺_into_these_in_ωB97M-V_eV": 11.22}, {"dissociative attachment": "e⁻ + Nb(OH)3 → Nb(OH)2⁻ + OH", "eV": {"ωB97M-V": 4.11, "PBE0-D3(BJ)": 3.96, "r²SCAN-D4": 4.02, "B2GP-PLYP-D3(BJ)": 4.19, "CCSD(T)": 4.09}, "agreement": "They agree on its sign, and span 0.23 eV (6% of ωB97M-V's).", "of_which_eV": {"zero-point": -0.13, "spin–orbit": 0.0}, "dissociation_energy_of_Nb(OH)3⁻_into_these_in_ωB97M-V_eV": 4.38}, {"dissociative attachment": "e⁻ + Nb(OH)3 → Nb(OH)2 + OH⁻", "eV": {"ωB97M-V": 2.91, "PBE0-D3(BJ)": 2.64, "r²SCAN-D4": 2.61, "B2GP-PLYP-D3(BJ)": 2.8, "CCSD(T)": 2.81}, "agreement": "They agree on its sign, and span 0.30 eV (10% of ωB97M-V's).", "of_which_eV": {"zero-point": -0.08, "spin–orbit": 0.01}, "dissociation_energy_of_Nb(OH)3⁻_into_these_in_ωB97M-V_eV": 3.19}, {"ion pair": "e⁻ + Nb(OH)3 → Nb(OH)2⁺ + OH⁻ + e⁻", "eV": {"ωB97M-V": 9.82, "PBE0-D3(BJ)": 9.74, "r²SCAN-D4": 9.95, "B2GP-PLYP-D3(BJ)": 9.84, "CCSD(T)": 9.97}, "agreement": "They agree on its sign, and span 0.23 eV (2% of ωB97M-V's).", "of_which_eV": {"zero-point": -0.06, "spin–orbit": 0.0}}]}], "notes": ["In ωB97M-V the lowest dissociative ionisation here is e⁻ + Nb(OH)3 → Nb(OH)2⁺ + OH + 2 e⁻, at 11.52 eV. It's the lowest in the other methods too.", "In ωB97M-V the lowest dissociative attachment here is e⁻ + Nb(OH)3 → Nb(OH)2 + OH⁻, at 2.91 eV. It's the lowest in the other methods too."]}, "structures": [{"species": "Nb(OH)3", "spin": "singlet", "spins_relaxed": ["singlet", "triplet"], "electronic_energies_of_other_low_spins_over_this_one_eV": {"triplet": {"ωB97M-V": 0.15, "PBE0-D3(BJ)": -0.1, "r²SCAN-D4": -0.15, "B2GP-PLYP-D3(BJ)": 0.09}}, "starts_relaxed": {"by the learned potential": 66, "by DFT": 10}, "in_ωB97X-D3(BJ)": {"parts": [{"part": "Nb", "count": 1, "Hirshfeld_charge_e": 0.56}, {"part": "OH", "count": 3, "distances_Å": {"Nb–O": 1.859}, "Hirshfeld_charge_e": -0.19}], "angles_degrees": {"O–Nb–O": [120]}, "zero_point_energy_eV": 1.014, "harmonic_wavenumbers_cm⁻¹": "98 117 173 174 248 251 304 310 386 738 766 766 4004 4005 4011", "atoms_Å": "Nb 0.000 0.000 0.000; O -0.957 1.477 0.597; H -1.442 2.236 0.908; O -0.429 -1.697 0.625; H -0.645 -2.567 0.948; O 1.389 0.222 -1.215; H 2.103 0.333 -1.836"}}, {"species": "Nb(OH)3⁺", "spin": "doublet", "⟨S²⟩_in_ωB97M-V": 0.75, "starts_relaxed": {"by the learned potential": 28, "by DFT": 6}, "in_ωB97X-D3(BJ)": {"parts": [{"part": "Nb", "count": 1, "Hirshfeld_charge_e": 1.16, "Hirshfeld_spin": 0.98}, {"part": "OH", "count": 3, "distances_Å": {"Nb–O": 1.818}, "Hirshfeld_charge_e": -0.05, "Hirshfeld_spin": 0.01}], "angles_degrees": {"O–Nb–O": [120]}, "zero_point_energy_eV": 1.058, "harmonic_wavenumbers_cm⁻¹": "33 180 181 216 365 367 494 498 555 832 857 857 3869 3869 3885", "atoms_Å": "Nb 0.000 0.000 0.000; O -0.911 1.437 0.641; H -1.371 2.203 0.999; O -0.326 -1.656 0.677; H -0.483 -2.527 1.055; O 1.308 0.234 -1.242; H 2.018 0.356 -1.880"}}, {"species": "Nb(OH)3⁻", "spin": "doublet", "⟨S²⟩_in_ωB97M-V": 0.79, "spins_relaxed": ["doublet", "quartet"], "electronic_energies_of_other_low_spins_over_this_one_eV": {"quartet": {"ωB97M-V": 0.16, "PBE0-D3(BJ)": 0.02, "r²SCAN-D4": 0.05, "B2GP-PLYP-D3(BJ)": 0.09}}, "starts_relaxed": {"by the learned potential": 56, "by DFT": 13}, "in_ωB97X-D3(BJ)": {"parts": [{"part": "Nb", "count": 1, "Hirshfeld_charge_e": 0.07, "Hirshfeld_spin": 0.94}, {"part": "OH", "count": 2, "distances_Å": {"Nb–O": 1.963}, "Hirshfeld_charge_e": -0.38, "Hirshfeld_spin": 0.02}, {"part": "OH", "count": 1, "distances_Å": {"Nb–O": 1.939}, "Hirshfeld_charge_e": -0.31, "Hirshfeld_spin": 0.0}], "angles_degrees": {"O–Nb–O": [109, 120, 130]}, "zero_point_energy_eV": 1.004, "harmonic_wavenumbers_cm⁻¹": "96 119 168 206 342 371 434 518 572 618 632 648 3738 3762 3973", "atoms_Å": "Nb 0.000 0.000 0.000; O -0.934 1.388 1.025; H -1.733 1.648 0.541; O -0.710 -1.770 0.502; H -1.447 -2.011 -0.076; O 1.592 0.116 -1.101; H 2.048 0.879 -1.451"}}], "notes_on_the_results": {"doubts": ["The methods disagree on the spin of Nb(OH)3: the triplet is lower in PBE0-D3(BJ) and r²SCAN-D4, by up to 0.15 eV. The relaxed Nb(OH)3 is taken as the singlet in every method.", "In the reference determinant of CCSD(T), Nb(OH)3⁻ is a mixture of spins (⟨S²⟩ is 0.91, against 0.75 for a pure doublet), which makes CCSD(T) and B2GP-PLYP-D3(BJ) less sure.", "In the reference determinant of CCSD(T), Nb(OH)2⁻ is a mixture of spins (⟨S²⟩ is 2.23, against 2.00 for a pure triplet), which makes CCSD(T) and B2GP-PLYP-D3(BJ) less sure."]}, "run_times": ["search over shapes, conformers and spins, with the learned potential OrbMol-v2, 2 runs (5 to 7 atoms): 36 to 49 s each on 4 vCPUs (AMD EPYC).", "ωB97X-D3(BJ) relaxations of a neutral species, with its vibrations, and its single points in four functionals and with spin–orbit coupling, and its ions at that structure, its Hartree–Fock orbitals and its dipole in small fields, in PySCF, 3 runs (2 to 7 atoms): 21 to 658 s each on 4 vCPUs (AMD EPYC).", "CCSD(T) in a quadruple-zeta basis, in PySCF, 5 runs (7 atoms): 96 to 599 s each on 16 vCPUs (AMD EPYC, Intel Xeon).", "search over the ions' shapes, conformers and spins, with the learned potential OrbMol-v2, 2 runs (5 to 7 atoms): 41 to 53 s each on 4 vCPUs (AMD EPYC, Intel Xeon).", "ωB97X-D3(BJ) relaxations of a cation, with its vibrations, and its single points in four functionals and with spin–orbit coupling, in PySCF, 3 runs (2 to 7 atoms): 16 to 439 s each on 4 vCPUs (AMD EPYC).", "ωB97X-D3(BJ) relaxations of an anion, with its vibrations, and its single points in four functionals and with spin–orbit coupling, in PySCF, 3 runs (2 to 7 atoms): 16 to 1,259 s each on 4 vCPUs (AMD EPYC).", "CCSD(T) in a quadruple-zeta basis, in PySCF, 6 runs (5 atoms): 127 to 397 s each on 8 vCPUs (AMD EPYC, Intel Xeon).", "CCSD(T) in a quadruple-zeta basis, in PySCF, 3 runs (2 atoms): 8 s each on 4 vCPUs (AMD EPYC).", "a repeat of a neutral's Hartree–Fock orbitals, in PySCF (7 atoms): 14 s on 16 vCPUs (AMD EPYC)."]}